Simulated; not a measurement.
{"formula": "YAg", "space_group": "Pm-3m", "property": "relaxed structure and ground state", "method": {"name": "BLYP", "program": "dft", "in_general": "The crystal is relaxed with density functional theory in a plane-wave PAW code, using BLYP, a GGA functional, with spin. DFT starts from a learned potential's guess (PET-MAD or PET-OMat) where that lies near the starting structure, and from the starting structure too where the guess goes far. A few collinear magnetic orders are tried wherever a moment survives, and the relaxation keeps the starting symmetry unless such an order lowers it. All this is at 0 K, for perfectly ordered crystals, without zero-point energy, spin–orbit coupling, a Hubbard U or long-range dispersion forces."}, "structure": {"cell": {"a": 3.695}, "sites": [["Y", "1a", 0, 0, 0], ["Ag", "1b", 0.5, 0.5, 0.5]], "relaxed_in": "BLYP", "starting_structure": "a measured one from the Crystallography Open Database", "before_relaxation": {"space_group": "Pm-3m", "cell": {"a": 3.61}, "sites": [["Y", "1a", 0, 0, 0], ["Ag", "1b", 0.5, 0.5, 0.5]]}}, "values": {"volume_Å3_per_atom": 25.22, "density_g_per_cm3": 6.48, "formation_energy_eV_per_atom": -0.419, "band_gap_eV": 0.0, "magnetic_order": "none"}, "measured": ["Measured at an unlisted temperature: a = 3.610 Å (IMD special report series 10, 303, 1964; COD 1509564). The relaxed volume is 7.2% larger."], "notes_on_the_results": {"notes": ["Relaxed YAg: space group Pm-3m, 2 atoms in the primitive cell, 25.22 Å³ per atom, 6.48 g/cm³", "Neighbours: Y has 8 Ag at 3.20 Å and 6 Y at 3.69 Å. Ag has 8 Y at 3.20 Å and 6 Ag at 3.69 Å.", "Formation energy: −0.419 eV per atom, from hcp Y (space group P6_3/mmc) and fcc Ag (space group Fm-3m).", "Magnetism: no moments. No lower state came from starting with parallel or opposed spins.", "Band gap (BLYP): none, so it is a metal. The density of states at the Fermi level, averaged over about 0.1 eV, is 0.62 per eV per atom."]}, "run_times": {"this_calculation": ["BLYP single point, 8 runs: from 1 s (2 atoms, 256 k-points, spin-polarised) to 4 s (4 atoms, 512 k-points, spin-polarised, light settings) on 4 vCPUs, summing to 23 s.", "BLYP relaxation, 2 runs (2 atoms): 7 s (2,048 k-points, 5 steps) and 8 s (4,394 k-points, 4 steps) on 4 vCPUs (Intel Xeon).", "BLYP single point with band energies (2 atoms, 864 k-points, bands at 176 k-points): 2 s on 4 vCPUs (AMD EPYC).", "Together these used 2.7 vCPU-minutes."]}}